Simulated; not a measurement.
{"formula": "Cd2SnSiAs4", "space_group": "I-4", "property": "effective masses", "method": {"name": "r²SCAN+rVV10 without spin–orbit coupling or phonons, as the bare bands' conductivity masses, averaged over each edge's carriers at 300 K", "program": "The DFT code and BoltzTraP2 26.3.1", "known_error": "In our tests against HSE06 with spin–orbit coupling, r²SCAN's mean masses were 8% off for the electrons of 12 semiconductors and 13% off for the holes of nine, which were mostly too light."}, "notes": ["A carrier's mass is the harmonic mean over directions.", "The distance to the next band is the least at one k-point, among the states within 0.1 eV of the edge.", "Spin–orbit coupling on its heavy atoms can change the masses markedly."], "caution": "The crystal's structure or ground state is in some doubt; see the notes after the results.", "values": {"electron_mass_mₑ": 0.055, "electron_masses_by_direction_mₑ": {"in the ab plane": 0.055, "along c": 0.055}, "electron_density_of_states_mass_mₑ": 0.05, "effective_density_of_conduction_states_at_300_K_per_cm3": 2.8e+17, "conduction_bottom_at": "Γ", "distance_to_the_next_conduction_band_eV": 0.99, "hole_mass_mₑ": 0.44, "hole_masses_by_direction_mₑ": {"in the ab plane": 0.49, "along c": 0.38}, "hole_density_of_states_mass_mₑ": 0.79, "effective_density_of_valence_states_at_300_K_per_cm3": 1.8e+19, "valence_top_at": "Γ", "distance_to_the_next_valence_band_eV": 0.03}, "structure": {"cell": {"a": 5.999, "c": 11.454}, "sites": [["Cd", "2a", 0, 0, 0], ["Cd", "2c", 0, 0.5, 0.25], ["Sn", "2b", 0, 0, 0.5], ["Si", "2d", 0, 0.5, 0.75], ["As", "8g", 0.228, 0.2697, 0.6333]], "relaxed_in": "r²SCAN+rVV10", "starting_structure": "a calculated one, made by putting other elements into a structure from the Materials Project or the Crystallography Open Database and relaxing it with the learned potential PET-OMat"}, "ground_state": {"method": "r²SCAN+rVV10", "program": "dft", "energy_above_hull_meV_per_atom": 2, "magnetic_order": "none"}, "notes_on_the_results": {"notes": ["The remaining notes are on the crystal's structure and ground state.", "At its size, the gap in r²SCAN+rVV10 is typically 20 to 40% too narrow, by our tests, and can be under half the real one."]}, "run_times": {"this_property": ["r²SCAN+rVV10 single point with band energies (8 atoms, 128 k-points, bands at 39 k-points): 28 s on 4 vCPUs (AMD EPYC).", "r²SCAN+rVV10 single point with band energies, 5 runs (8 atoms, 128 k-points): from 19 s to 35 s (both of those: bands at 320 k-points) on 16 vCPUs, summing to 2.2 min.", "BoltzTraP2, band interpolation and Boltzmann transport (8 atoms, 4 bands, 768 irreducible k-points): 18 s on 4 vCPUs (AMD EPYC).", "Together these used 38 vCPU-minutes."]}}